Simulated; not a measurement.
{"formula": "BiNiAtO6", "space_group": "P-31c", "property": "magnetic ground state among collinear orders", "method": {"name": "r²SCAN+U (U = 2.4 eV on Ni)", "program": "dft", "known_error": "On oxides and halides with a U in our tests, it told rightly whether a magnet has a net moment or is an antiferromagnet in 158 of 184, missed measured ordered moments by 0.3 μB on average, and gave an order to 10 of 11 that really have none."}, "notes": ["The moments are spins alone, and a site's is that within a sphere whose radius is about 0.4 of its atom's shortest bond.", "The values with spin–orbit coupling rest on a further run, with no atom moved and the spins started along c. All the others leave it out.", "Nearly all the compounds of At from which the hull is built are copies of like elements' compounds, so a missing competing phase is likelier than usual.", "Spin–orbit coupling, left out unless a result names it, is strong in At. In our r²SCAN tests it raised four astatides' formation energies by 0.2 eV per At atom, lowered KAtF₄'s by as much, and narrowed the astatides' gaps by up to 0.9 eV.", "In our tests on oxides of divalent Mn or Ni, the gap in r²SCAN with a U was mostly too narrow, by up to 1.8 eV.", "The nearest spins form triangles, whose three spins can't all be opposed. So a non-collinear order, which this search leaves out, may be lower."], "caution": "Some of these results are doubtful; see the notes after them.", "structure": {"cell": {"a": 5.309, "c": 9.983}, "sites": [["Bi", "2b", 0, 0, 0], ["Ni", "2c", "1/3", "2/3", 0.25], ["At", "2d", "2/3", "1/3", 0.25], ["O", "12i", 0.0062, 0.3645, 0.6384]], "relaxed_in": "r²SCAN+U (U = 2.4 eV on Ni)", "starting_structure": "a guess, made by putting other elements into another crystal's structure, with its cell estimated from like compounds, by learned potentials and a fit to DFT's volumes"}, "values": {"magnetic_order": "antiferromagnetic", "kind_of_order_is_decided_in_this_method": true, "net_moment_μB_per_formula_unit": 0.0, "site_moments_μB": {"Ni": [1.69, -1.69], "O": [0.03, -0.03]}, "with_spin_orbit": {"sizes_of_spin_moments_μB": {"Ni": 1.68}}, "without_it_on_the_same_k_points": {"sizes_of_spin_moments_μB": {"Ni": 1.69}}, "list_of_orders": [{"order": "the ground state's order (spins opposed in 2/3 of the Ni–Ni pairs at 5.31 Å and 1/3 at 5.86 Å)", "energy_meV_per_magnetic_atom": -6.4}, {"order": "spins opposed in 2/3 of the Ni–Ni pairs at 5.31 Å and half at 5.86 Å", "energy_meV_per_magnetic_atom": -5.2}, {"order": "spins opposed in 2/3 of the Ni–Ni pairs at 5.31 Å and 2/3 at 5.86 Å", "energy_meV_per_magnetic_atom": -3.9}, {"order": "spins opposed in none of the Ni–Ni pairs at 5.31 Å and all at 5.86 Å", "energy_meV_per_magnetic_atom": -3.0}, {"order": "parallel spins", "energy_meV_per_magnetic_atom": 0}]}, "ground_state": {"method": "r²SCAN+U", "program": "dft", "energy_above_hull_meV_per_atom": 83}, "notes_on_the_results": {"notes": ["By their coarse meshes of k-points, the list's energies can be several meV off.", "Spins are opposed in 2/3 of the Ni–Ni pairs at 5.31 Å and in 1/3 at 5.86 Å. The spins form (100) layers 1.5 to 3.1 Å apart, two up and two down.", "This is the lowest state found from seven collinear starts. The list's distances and energies, per Ni, are from rougher runs with fewer k-points, on the structure relaxed from parallel spins. With the full k-points, and relaxed only where that promised a gain, this state lies 6.4 meV per Ni below parallel spins. Relaxing this order promised next to no gain, so its structure is the one to which the parallel start relaxed. The list leaves out further states, from −1.6 up.", "The ground state's band edges weren't searched for again with spin–orbit coupling, so its gap with that may be too wide."]}}